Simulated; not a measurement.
{"film": "amorphous In–Ga–Zn oxide (In:Ga:Zn = 4:1:1)", "defect": "an oxygen vacancy", "method": "Plane-wave PAW DFT in VASP 6.6.1, with the potentials In_d, Ga_d_GW, Zn, O and H, at 450 eV, in a periodic amorphous cell of about 72 metal atoms, made self-consistent at the one k-point (¼, ¼, ¼). Each run begins with a rough one in PBEsol, which in a charged cell gives a BRMIX warning, as it starts from neutral atoms. Every run is a single point at a structure that r²SCAN relaxed in our DFT code, in a cell that a learned potential had quenched. A defect's structure is a minimum from a search about one site. It needn't be the lowest there, nor its charge the stable one. The cell has one defect for about 100 O, and a uniform background cancels any charge. Its O are matched to the perfect film's by the least movement, which also names any vacant site, and a distance from the defect is from the nearest of that site and its H. The O K edge is the absorption of X-rays by one O's 1s electron, in the dipole approximation, as the mean of three polarisations. The cell is made self-consistent, without spin, with a whole 1s electron or half of one taken from that O and from the cell, in the meta-GGA r²SCAN or LAK. With that density held, the empty levels are found at four special k-points. A line's energy is its level, plus the cost in total energy of the whole hole in the same functional, plus one constant for each method, which puts crystalline ZnO's highest peak at 537.6 eV, the median of seven published spectra, which span 1.1 eV. Lines are Gaussians, 1 eV wide at half height, and there are no vibrations or excitations of a second electron. Everything is for 528 to 548 eV. The edge is where the cross-section first reaches 0.25 Mb, the mean energy is weighted by it, and a peak is a maximum that stands out by 3% of the highest. An initial-state shift is the depth of r²SCAN's 1s level with no hole, less the mean in the perfect cell. For that, the levels of the half of the atoms that lie furthest from the defect are aligned with the perfect cell's. The O is the hydroxyl's, or at a vacancy the one within 4 Å whose level the vacancy changes most, up or down. It's compared with the O at the same site of the perfect film. A film's spectrum would be the mean over all its O. In, Ga and Zn count as bonded to O within 2.65, 2.35 and 2.5 Å, and to H within 2.45, 2.2 and 2.25, and H to O within 1.3.", "film's_making": "The film is modelled by 7 cubic, periodic and stoichiometric cells of 174 atoms, with no surface and no hydrogen of their own. A learned potential cooled each from a melt, at 10 K/ps from 1,900 to 700 K, at no pressure. 1 more of this film's cells was dropped for beginning to crystallise. r²SCAN relaxed the cells to zero pressure, though a cube keeps a shear stress of about 1 GPa, and aged them: it put a vacancy (neutral, and +2) or a proton at each O, or a hydride beside each metal atom, relaxed, undid that and relaxed again, and kept any form that was over 0.04 eV lower with no O–O or metal–metal bond. A wider search can still find lower ones. A sputtered or ALD film isn't made so, and its structure may differ.", "known_errors": "At three sites in r²SCAN with a whole hole, a 3×3×3 mesh in place of the four k-points changed the cross-section by 1% on average, and moved the edge and peaks by at most 0.1 eV, though a faint peak can come or go. No larger cell was tried, and no second code has repeated a spectrum.", "lab_check": "Six measured peaks of crystalline β-Ga₂O₃, In₂O₃ and Mg(OH)₂ were compared with our nearest ones. On the scale that we had fixed beforehand, from the highest peaks of ZnO and MgO, r²SCAN's with a whole hole were 1.0 eV off on average, or 30% of the peaks' spacing, which misses our bar of 15%. That matched different peaks of MgO, so after seeing the spectra we set the scale here on ZnO alone. On it the miss is 0.5 eV (15%) with a whole hole in either functional, which is no fresh test. Half a hole does as well on the oxides, but gives no separate first peak in the hydroxide. The heights weren't checked, and we found no measured spectrum of a film like these or of a defect.", "series": "O K edges: oxygen vacancies in amorphous In–Ga–Zn oxide (In:Ga:Zn = 4:1:1)", "cell": {"name": "cell 1, site 98, from a later search", "atoms_with_no_defect": "In48 Ga12 Zn12 O102", "side_Å": 13.16, "film's_density_g/cm³": 6.37}, "charge": "0", "metals_about_the_vacant_site_in_the_perfect_film": "In4", "atoms_within_4_Å_of_the_defect_or_described_below,_by_their_numbers_in_this_cell,_xyz_in_Å": "the vacant site: 0.00 0.00 0.00; In 7: -0.95 -1.41 0.45; In 0: 1.84 -0.63 -0.59; O 105: 1.98 -0.02 1.39; In 23: 0.19 0.84 2.29; O 153: 0.67 -0.04 -2.38; In 29: -0.94 1.45 -2.04; O 111: -2.67 -0.21 0.55; O 149: -1.33 2.45 -0.21; O 123: -0.61 -1.10 2.70; O 135: -1.56 -2.00 -1.73; O 116: 1.40 -2.60 -1.32; O 167: 0.84 2.72 1.77; In 35: 0.08 -2.09 -2.98; O 168: -0.93 -3.50 0.84; O 154: -2.74 0.58 -2.57; In 21: -3.12 1.89 1.08; In 39: -3.60 -0.69 -1.19; O 129: -2.04 1.45 2.93; O 172: 0.55 2.76 -2.73", "about_this_form": ["In r²SCAN this form's highest filled level lies over the conduction edge or within 0.3 eV of it, so in a larger cell the band may take its electrons."], "O": "atom 129", "is": "the most changed O within 4 Å", "neighbours_(and_how_many_O_each_metal_has)": "In at 2.17 Å (6 O), In at 2.19 Å (6 O), In at 2.35 Å (6 O), In at 2.40 Å (5 O)", "from_the_defect_Å": 3.86, "in_the_perfect_film": "In at 2.13 Å (6 O), In at 2.14 Å (6 O), In at 2.21 Å (6 O)", "moved_from_there_Å": 0.22, "initial-state_shift_in_r²SCAN_eV": -0.01, "of_which_the_change_from_the_perfect_film_eV": 0.42, "absorption_in_the_perfect_film": {"cross-section_in_Mb_at_every_0.5_eV_from_528_eV": {"r²SCAN, whole hole": "0.00 0.00 0.00 0.01 0.03 0.09 0.20 0.37 0.64 0.90 1.03 0.96 0.71 0.52 0.53 0.67 0.76 0.82 0.81 0.70 0.61 0.58 0.56 0.58 0.55 0.47 0.41 0.36 0.32 0.31 0.31 0.29 0.27 0.24 0.24 0.25 0.27 0.29 0.29 0.30 0.32", "r²SCAN, half a hole": "0.00 0.00 0.01 0.03 0.08 0.16 0.26 0.43 0.63 0.85 1.09 1.06 0.81 0.63 0.67 0.76 0.87 0.98 0.97 0.86 0.78 0.75 0.78 0.78 0.72 0.64 0.52 0.43 0.39 0.39 0.38 0.34 0.28 0.27 0.28 0.30 0.31 0.31 0.32 0.34 0.35", "LAK, whole hole": "0.00 0.00 0.00 0.01 0.03 0.09 0.20 0.36 0.62 0.87 1.03 0.98 0.72 0.55 0.57 0.67 0.74 0.80 0.77 0.66 0.57 0.54 0.52 0.54 0.53 0.47 0.42 0.37 0.32 0.30 0.30 0.29 0.26 0.24 0.24 0.25 0.27 0.29 0.29 0.30 0.32"}, "peaks_in_eV_(and_Mb)": {"r²SCAN, whole hole": "533.1 (1.04), 536.7 (0.83)", "r²SCAN, half a hole": "533.2 (1.12), 536.7 (0.99), 539.2 (0.79)", "LAK, whole hole": "533.1 (1.05), 536.6 (0.80)"}, "edge_eV": {"r²SCAN, whole hole": 531.17, "r²SCAN, half a hole": 530.96, "LAK, whole hole": 531.19}, "mean_energy_eV": {"r²SCAN, whole hole": 537.77, "r²SCAN, half a hole": 537.85, "LAK, whole hole": 537.76}}, "absorption_with_the_defect": {"cross-section_in_Mb_at_every_0.5_eV_from_528_eV": {"r²SCAN, whole hole": "0.00 0.00 0.00 0.00 0.02 0.05 0.16 0.41 0.76 0.95 1.04 1.01 0.76 0.54 0.48 0.55 0.69 0.88 0.97 0.84 0.65 0.55 0.51 0.52 0.53 0.51 0.47 0.40 0.34 0.29 0.26 0.25 0.22 0.20 0.20 0.21 0.22 0.23 0.22 0.24 0.28", "r²SCAN, half a hole": "0.00 0.00 0.00 0.02 0.05 0.12 0.27 0.55 0.80 0.93 1.09 1.09 0.88 0.65 0.58 0.67 0.85 1.07 1.15 1.00 0.82 0.73 0.72 0.71 0.70 0.66 0.58 0.48 0.41 0.36 0.33 0.28 0.24 0.23 0.24 0.25 0.25 0.23 0.24 0.28 0.31", "LAK, whole hole": "0.00 0.00 0.00 0.00 0.02 0.06 0.16 0.41 0.75 0.92 1.02 1.00 0.76 0.55 0.51 0.57 0.69 0.86 0.92 0.78 0.60 0.51 0.48 0.49 0.50 0.50 0.47 0.41 0.34 0.28 0.26 0.25 0.22 0.20 0.20 0.21 0.22 0.23 0.22 0.24 0.28"}, "peaks_in_eV_(and_Mb)": {"r²SCAN, whole hole": "533.2 (1.06), 536.9 (0.97)", "r²SCAN, half a hole": "533.2 (1.12), 536.9 (1.15)", "LAK, whole hole": "533.2 (1.04), 536.9 (0.93)"}, "edge_eV": {"r²SCAN, whole hole": 531.23, "r²SCAN, half a hole": 530.95, "LAK, whole hole": 531.22}, "mean_energy_eV": {"r²SCAN, whole hole": 537.5, "r²SCAN, half a hole": 537.54, "LAK, whole hole": 537.49}}, "change_from_the_perfect_film_eV": {"edge": {"r²SCAN, whole hole": 0.06, "r²SCAN, half a hole": -0.01, "LAK, whole hole": 0.03}, "mean energy": {"r²SCAN, whole hole": -0.27, "r²SCAN, half a hole": -0.31, "LAK, whole hole": -0.27}}, "run_times": ["r²SCAN ground state, with core levels and field gradients, in VASP, 2 runs (173 to 174 atoms): 475 to 703 s each on 16 vCPUs (Intel Xeon).", "r²SCAN single point with a core hole, and its absorption at that density, in VASP, 2 runs (173 to 174 atoms): 2,253 to 2,344 s each on 16 vCPUs (AMD EPYC).", "r²SCAN single point with half a core hole, and its absorption at that density, in VASP, 2 runs (173 to 174 atoms): 1,585 to 2,626 s each on 16 vCPUs (AMD EPYC).", "LAK single point with a core hole, and its absorption at that density, in VASP, 2 runs (173 to 174 atoms): 1,698 to 2,141 s each on 16 vCPUs (AMD EPYC, Intel Xeon).", "LAK ground state, with core levels and field gradients, in VASP, 2 runs (173 to 174 atoms): 914 to 956 s each on 16 vCPUs (AMD EPYC)."]}